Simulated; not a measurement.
{"formula": "MgCrP2O7", "space_group": "P-1", "property": "Bader charges", "method": {"name": "r²SCAN+U (U = 1 eV on Cr), with Bader's analysis of the density", "program": "our DFT code", "known_error": "In our tests on over 100 crystals, our DFT code's and VASP's mean charges of an element differed by 0.01 e in the median, and by about 0.3 e at most, in perchlorates, where our DFT code's match a calculation with all the electrons."}, "notes": ["Sites are numbered by element in the order of the structure's list, and are given only where an element's atoms differ by 0.05 e or more.", "A Bader charge is not an oxidation state: in a salt it's usually smaller, and in an alloy it also counts how the atoms share the space.", "Our own script averages the atoms' charges, and gives any maximum of the density on a bond between two like atoms of a non-metal or metalloid to those atoms.", "The remaining notes are on the crystal's structure and ground state.", "In our tests on oxides, the gap in r²SCAN with a U missed measured ones by 0.5 eV on average, and was about as often too wide as too narrow.", "r²SCAN+U can choose the wrong magnetic order, or give one to a crystal that really has none."], "values": {"mean_charges_e": {"Mg": 1.79, "Cr": 1.54, "P": 3.89, "O": -1.59}, "charges_of_unlike_sites_e": {"O1": -1.58, "O2": -1.63, "O3": -1.58, "O4": -1.62, "O5": -1.54, "O6": -1.55, "O7": -1.61}, "mean_basin_volumes_Å3": {"Mg": 5.3, "Cr": 11.9, "P": 2.8, "O": 15.2}}, "structure": {"cell": {"a": 6.268, "b": 6.345, "c": 7.19, "alpha": 69.78, "beta": 74.92, "gamma": 81.34}, "sites": [["Mg", "2i", 0.0658, 0.2118, 0.3077], ["Cr", "2i", 0.3218, 0.409, 0.7234], ["P", "2i", 0.1691, 0.7107, 0.2659], ["P", "2i", 0.3877, 0.8635, 0.8201], ["O", "2i", 0.0094, 0.5575, 0.2537], ["O", "2i", 0.0551, 0.8694, 0.3852], ["O", "2i", 0.2462, 0.7183, 0.7716], ["O", "2i", 0.256, 0.8755, 0.0446], ["O", "2i", 0.3743, 0.1051, 0.6884], ["O", "2i", 0.3548, 0.564, 0.3537], ["O", "2i", 0.3825, 0.2387, 0.1619]], "relaxed_in": "r²SCAN+U (U = 1 eV on Cr)", "starting_structure": "a calculated one from the Materials Project"}, "ground_state": {"method": "r²SCAN+U", "program": "our DFT code", "energy_above_hull_meV_per_atom": 41, "magnetic_order": "antiferromagnetic"}, "notes_on_the_results": {"notes": ["The remaining notes are on the crystal's structure and ground state.", "Another structure of this formula, one from the Materials Project in space group P-1 too but with its atoms arranged differently, lies 30 meV per atom below the crystal."]}, "run_times": {"this_property": ["Our DFT code, r²SCAN+U single point with Bader charges (22 atoms, 168 k-points, spin-polarised): 96 s on 16 vCPUs (AMD EPYC)."]}}